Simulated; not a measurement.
{"material": "amorphous Si₇₅Al₂₅ oxynitride with 13% N", "family": "silicate glasses and oxynitrides", "design": {"base": "Si", "second": "Al", "second_percent": 25, "third": null, "third_percent": 0, "fourth": null, "fourth_percent": 0, "nitrogen": 13}, "nominal_atomic_percent": {"Al": 9.06, "N": 8.29, "O": 55.48, "Si": 27.17}, "method": "One cell of this glass, which learned potentials quenched from the melt and DFT then relaxed. One cell's values scatter about the glass's. Springs kept the hot anions from pairing. So fast a quench leaves more disorder than a real glass has, and the composition may really crystallise or unmix. VASP then calculated the cells in r²SCAN+rVV10 at one k-point, without spin. A cell counts as relaxed if no force is over 0.15 eV/Å. A learned potential proposes how the ions follow a strain or a field, and directions in which it slides are pinned. That can leave one cell's modulus a fifth too high. The moduli are Voigt's averages, an upper bound. Neighbours are counted within 1.32 times the cation's usual distance to its three nearest anions, and their means are over the cations. The mean bond length averages each kind of bond's median. The formation energy is from the elements' crystals and molecules, whose runs had their own cutoff and k-meshes, with no correction. The electrons' responses are plain r²SCAN's. The spectrum is of independent electrons on a finer mesh, with the empty bands raised by HSE06's shift. Tauc's line is fitted where α is 30,000 to 200,000 per cm, and no gap is given where it ends well below the cells' lowest transitions. The index is at 633 nm, from ε∞ in a finite field, with that spectrum's dispersion.", "check_against_measurements": {"summary": "Against measurements on dense films and bulk glasses of oxides and oxynitrides, this method's mean error, and its root-mean-square error in a change, were: density 1% low and 5% (45 cases); Young's modulus 18% low and 21% (29 cases); index 1% high and 3% (34 cases); dielectric constant κ 3% low and 37% (76 cases); Tauc gap 13% low and 23% (31 cases, and 1 with no value). Over amorphous materials of all sorts, they were 1% high and 2% for 50 bond lengths, and 1% high and 13% for 53 coordination numbers. No formation energy or thermal conductivity was compared.", "properties": {"density": {"bar": "met", "least_change_taken_as_resolved": "12%"}, "Young's modulus": {"bar": "missed, with an error in a change of 21% (23% among films), against a bar of 11% and 64% for predicting no change", "least_change_taken_as_resolved": "26%"}, "refractive index": {"bar": "missed, with an error in a change of 4.1% among films, against a bar of 3.5% and 19% for predicting no change", "least_change_taken_as_resolved": "7%"}, "dielectric constant κ": {"bar": "missed, with an error in a change of 37% (45% among films), against a bar of 15% and 90% for predicting no change", "least_change_taken_as_resolved": "45%"}, "Tauc gap": {"bar": "missed, with an error in a change of 23%, against a bar of 9% and 39% for predicting no change", "least_change_taken_as_resolved": "26%"}, "mean bond length": {"bar": "missed, with an error in a change of 2.7% among films, against a bar of 2% and 22% for predicting no change", "least_change_taken_as_resolved": "4%"}, "mean coordination number": {"bar": "missed, with an error in a change of 13% (15% among films), against a bar of 10% and 69% for predicting no change", "least_change_taken_as_resolved": "17%"}}}, "atoms_in_the_cell": {"Al": 9, "N": 9, "O": 56, "Si": 28}, "density_g_per_cm3": 2.516, "youngs_modulus_gpa": 106.879, "mean_coordination": 4.027, "mean_bond_length_angstrom": 1.677, "formation_energy_ev_per_atom": -2.671, "static_dielectric_constant": 5.441, "refractive_index": 1.587, "tauc_gap_ev": 6.005, "bulk_modulus_gpa": 67.833, "shear_modulus_gpa": 43.187, "electronic_dielectric_constant": 2.481, "hse06_gap_between_levels_at_gamma_ev": 3.534, "failures": [], "structure_from_the_learned_potential": {"cubic_cell_side_angstrom": 11.053, "positions_angstrom": {"Al": [[1.809, 0.342, 4.626], [10.735, 5.078, 2.563], [0.382, 4.848, 10.893], [2.612, 3.052, 6.318], [5.163, 4.615, 5.19], [3.707, 3.096, 3.376], [10.389, 8.589, 3.772], [0.063, 2.372, 8.404], [7.168, 6.284, 7.324]], "N": [[5.869, 4.65, 7.06], [2.543, 0.019, 2.881], [2.313, 9.979, 5.686], [3.566, 6.156, 7.793], [9.335, 5.016, 3.723], [0.442, 1.204, 0.77], [4.736, 2.072, 2.158], [7.663, 0.15, 6.332], [8.798, 2.419, 0.25]], "O": [[9.796, 1.602, 7.649], [4.67, 1.771, 10.104], [6.439, 3.762, 0.255], [8.702, 5.089, 10.788], [10.294, 5.058, 6.231], [7.605, 3.533, 8.967], [7.899, 2.893, 6.435], [3.884, 8.887, 7.345], [9.728, 8.102, 2.226], [7.009, 7.188, 0.164], [7.997, 6.227, 5.843], [4.885, 10.928, 5.883], [2.129, 2.689, 2.746], [3.142, 8.944, 1.025], [3.657, 3.252, 7.949], [6.898, 0.843, 1.346], [9.245, 0.893, 2.423], [3.745, 5.041, 3.837], [2.79, 1.189, 0.518], [1.017, 3.56, 7.499], [10.842, 3.354, 9.997], [0.446, 0.964, 3.541], [6.517, 4.545, 4.224], [2.402, 7.826, 9.658], [5.979, 7.45, 7.714], [1.925, 4.725, 5.702], [5.021, 4.945, 9.604], [10.918, 6.104, 1.021], [4.989, 5.889, 1.066], [7.805, 3.019, 2.662], [9.572, 1.618, 5.024], [3.773, 8.768, 3.672], [4.108, 3.127, 5.192], [3.744, 3.725, 0.449], [9.478, 7.629, 10.608], [5.042, 10.353, 2.056], [2.385, 7.107, 5.094], [5.901, 7.547, 2.804], [1.769, 5.359, 10.0], [11.004, 3.769, 1.322], [6.342, 9.236, 4.753], [4.911, 7.095, 5.406], [1.861, 10.268, 10.195], [3.598, 0.468, 7.957], [9.805, 10.126, 4.262], [1.3, 1.453, 9.186], [8.104, 6.419, 8.743], [5.847, 1.978, 7.822], [1.993, 1.614, 5.736], [1.085, 8.79, 3.581], [10.226, 7.322, 4.923], [0.952, 6.304, 7.771], [7.43, 5.575, 2.067], [1.177, 5.519, 3.287], [6.336, 0.682, 3.948], [0.653, 8.512, 0.511]], "Si": [[7.887, 3.689, 10.545], [10.405, 7.675, 0.873], [2.049, 8.835, 10.88], [5.344, 8.151, 4.178], [9.42, 5.969, 5.161], [5.73, 0.72, 2.469], [8.137, 1.788, 1.701], [6.847, 3.226, 7.561], [2.312, 5.663, 4.354], [3.638, 10.382, 6.726], [5.053, 4.612, 0.111], [1.534, 1.256, 2.221], [3.532, 9.865, 2.308], [4.505, 4.772, 8.116], [6.36, 6.627, 1.552], [0.684, 5.01, 6.839], [8.717, 1.422, 6.413], [2.176, 6.438, 8.86], [2.255, 8.659, 4.633], [4.426, 1.741, 8.503], [8.251, 6.623, 10.295], [4.102, 2.141, 0.567], [4.549, 7.458, 7.071], [6.438, 10.818, 5.331], [9.913, 0.59, 3.856], [10.483, 2.514, 0.369], [7.776, 4.518, 3.248], [1.539, 0.733, 10.563]]}}, "structure_relaxed_by_dft": {"cubic_cell_side_angstrom": 11.062, "positions_angstrom": {"Al": [[1.81, 0.336, 4.639], [10.762, 5.069, 2.574], [0.454, 4.823, 10.928], [2.591, 3.038, 6.338], [5.186, 4.496, 5.199], [3.686, 3.07, 3.374], [10.399, 8.59, 3.768], [0.065, 2.387, 8.418], [7.185, 6.304, 7.318]], "N": [[5.868, 4.649, 7.056], [2.534, 0.03, 2.887], [2.319, 9.973, 5.688], [3.582, 6.18, 7.792], [9.347, 5.018, 3.724], [0.451, 1.213, 0.765], [4.728, 2.083, 2.149], [7.677, 0.164, 6.34], [8.794, 2.404, 0.231]], "O": [[9.806, 1.621, 7.659], [4.674, 1.789, 10.1], [6.416, 3.752, 0.258], [8.673, 5.078, 10.816], [10.328, 5.061, 6.22], [7.589, 3.519, 8.981], [7.912, 2.911, 6.443], [3.878, 8.911, 7.406], [9.744, 8.068, 2.232], [7.008, 7.189, 0.16], [8.02, 6.232, 5.844], [4.888, 10.902, 5.89], [2.109, 2.702, 2.728], [3.154, 8.977, 1.02], [3.65, 3.27, 7.952], [6.905, 0.84, 1.371], [9.273, 0.922, 2.423], [3.774, 5.015, 3.878], [2.808, 1.159, 0.494], [1.021, 3.567, 7.514], [10.859, 3.365, 10.011], [0.444, 0.954, 3.551], [6.537, 4.515, 4.235], [2.414, 7.825, 9.686], [5.997, 7.467, 7.709], [1.959, 4.729, 5.732], [5.016, 4.954, 9.609], [10.969, 6.084, 1.024], [4.98, 5.894, 1.064], [7.819, 3.042, 2.625], [9.581, 1.628, 5.028], [3.764, 8.799, 3.663], [4.088, 3.063, 5.196], [3.717, 3.726, 0.425], [9.5, 7.591, 10.622], [5.05, 10.379, 2.091], [2.385, 7.11, 5.085], [5.882, 7.58, 2.791], [1.808, 5.344, 9.996], [11.001, 3.755, 1.336], [6.377, 9.299, 4.69], [4.9, 7.214, 5.416], [1.833, 10.27, 10.196], [3.59, 0.488, 7.947], [9.804, 10.129, 4.242], [1.305, 1.462, 9.187], [8.098, 6.397, 8.753], [5.834, 1.989, 7.803], [1.946, 1.607, 5.758], [1.083, 8.792, 3.574], [10.256, 7.323, 4.919], [0.964, 6.314, 7.785], [7.415, 5.6, 2.091], [1.198, 5.485, 3.307], [6.319, 0.747, 3.979], [0.661, 8.511, 0.527]], "Si": [[7.87, 3.678, 10.562], [10.431, 7.651, 0.876], [2.05, 8.846, 10.892], [5.35, 8.211, 4.168], [9.444, 5.971, 5.157], [5.73, 0.748, 2.491], [8.147, 1.789, 1.695], [6.851, 3.229, 7.565], [2.337, 5.655, 4.37], [3.631, 10.386, 6.738], [5.036, 4.613, 0.109], [1.515, 1.258, 2.231], [3.534, 9.896, 2.308], [4.507, 4.79, 8.117], [6.349, 6.645, 1.553], [0.699, 5.02, 6.85], [8.725, 1.429, 6.422], [2.198, 6.448, 8.868], [2.253, 8.663, 4.628], [4.42, 1.757, 8.501], [8.253, 6.611, 10.306], [4.094, 2.143, 0.557], [4.559, 7.498, 7.08], [6.454, 10.854, 5.343], [9.918, 0.594, 3.864], [10.479, 2.513, 0.37], [7.791, 4.526, 3.249], [1.54, 0.731, 10.564]]}}, "run_times": ["melt and quench on the learned potential PET-MAD-S 1.6 (with VASP's single points, to correct its pressure), 6 runs (97 to 102 atoms): 6,839 to 7,960 s each on 4 vCPUs (AMD EPYC).", "r²SCAN+rVV10 relaxation in VASP, 6 runs (97 to 102 atoms): 303 to 1,054 s each on 16 vCPUs (AMD EPYC, Intel Xeon).", "r²SCAN response to a field in VASP, 4 runs (97 to 102 atoms): 682 to 2,407 s each on 16 vCPUs (AMD EPYC, Intel Xeon).", "r²SCAN response to a field in VASP (again, by damped steps, as the Born charges had missed their sum rule), 2 runs (102 atoms): 2,057 to 2,162 s each on 16 vCPUs (AMD EPYC).", "r²SCAN+rVV10 force constants in VASP, 4 runs (97 to 102 atoms): 551 to 771 s each on 16 vCPUs (AMD EPYC, Intel Xeon).", "r²SCAN+rVV10 elastic constants in VASP, 6 runs (97 to 102 atoms): 564 to 1,145 s each on 16 vCPUs (AMD EPYC, Intel Xeon).", "HSE06 levels in VASP, 4 runs (97 to 102 atoms): 154 to 241 s each on 16 vCPUs (AMD EPYC).", "r²SCAN optical spectrum in VASP, 4 runs (97 to 102 atoms): 500 to 697 s each on 16 vCPUs (AMD EPYC)."]}